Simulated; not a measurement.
{"formula": "Cs2SrCaI6", "space_group": "Fm-3m", "property": "relaxed structure and formation energy", "method": {"name": "r²SCAN+rVV10", "program": "our DFT code"}, "notes": ["A learned potential took the relaxation's first steps, and DFT finished it. No distortion of lower symmetry was looked for, except any that an order of spins or orbitals brings, so the crystal may be unstable against one.", "The values with spin–orbit coupling rest on a further run, with no atom moved. All the others leave it out. In our tests on six compounds, our DFT code and VASP differed by 0.01 eV per atom on average in the coupling's effect on the formation energy.", "The hull is built from a list of measured and predicted phases of these elements, in the same method. Most of those were relaxed by a learned potential and then loosely by DFT, which in a few left the potential's cell as it was.", "The formation energy is relative to bcc Cs, fcc Sr (ferromagnetic in r²SCAN+rVV10, unlike the real metal; the moments lower that metal by about 8 meV per Sr atom), fcc Ca and solid I₂.", "Our list of phases has no other structure of this formula, so none was compared.", "The gap of a halide in r²SCAN+rVV10 is typically 25 to 35% too narrow, by our tests.", "With spin–orbit coupling a gap in r²SCAN+rVV10 is usually too narrow, so it needn't be nearer the real one than the gap without."], "values": {"formation_energy_eV_per_atom": -1.842, "energy_above_hull_meV_per_atom": 43, "cohesive_energy_eV_per_atom": 3.29, "band_gap_eV": 4.31, "gap_is_direct": true, "least_direct_gap_eV": 4.31, "density_g_per_cm3": 3.96, "volume_Å3_per_atom": 48.37, "magnetic_order": "none", "formation_energy_with_spin_orbit_eV_per_atom": -1.825, "band_gap_with_spin_orbit_eV": 4.11, "least_direct_gap_with_spin_orbit_eV": 4.11, "dimensions_of_bonding": 3, "is_polar": false, "nearest_neighbours_Å": {"Ca–I": 3.05, "Sr–I": 3.18, "Cs–I": 4.41}, "neighbours": {"Cs": "12 I at 4.41 Å [CsI₁₂ cuboctahedron]", "Sr": "6 I at 3.18 Å [SrI₆ octahedron]", "Ca": "6 I at 3.05 Å [CaI₆ octahedron]", "I": "1 Ca at 3.05 Å, 1 Sr at 3.18 Å and 4 Cs at 4.41 Å"}, "lowest_mixture_of_other_formulas": [{"formula": "CsCaI3", "space_group": "Pnma", "share_of_atoms": 0.5, "formation_energy_eV_per_atom": -1.859, "structure_is_from": "the Materials Project"}, {"formula": "CsSr2I5", "space_group": "P2_1/c", "share_of_atoms": 0.4, "formation_energy_eV_per_atom": -1.937, "structure_is_from": "the Materials Project"}, {"formula": "CsI", "space_group": "Pm-3m", "share_of_atoms": 0.1, "formation_energy_eV_per_atom": -1.802, "structure_is_from": "the Materials Project"}], "energy_above_that_mixture_meV_per_atom": 43}, "structure": {"cell": {"a": 12.461}, "sites": [["Cs", "8c", 0.25, 0.25, 0.25], ["Sr", "4a", 0, 0, 0], ["Ca", "4b", 0.5, 0.5, 0.5], ["I", "24e", 0.2549, 0, 0]], "relaxed_in": "r²SCAN+rVV10", "before_relaxation": {"source": "a calculated one from the Alexandria database", "space_group": "Fm-3m", "cell": {"a": 12.686}, "sites": [["Cs", "8c", 0.25, 0.25, 0.25], ["Sr", "4a", 0, 0, 0], ["Ca", "4b", 0.5, 0.5, 0.5], ["I", "24e", 0.2549, 0, 0]]}}, "notes_on_the_results": {"notes": ["Through its 6 I, Sr shares corners with 6 Ca. Through its 6 I, Ca shares corners with 6 Sr. That count leaves out Cs.", "No moments survive from a start with parallel spins.", "The band gap is direct, at Γ."], "on_the_method": {"known_error": "On compounds with a large volume per atom in our tests, it missed measured formation enthalpies by 0.06 eV per atom and volumes by 1.7% on average. Its competing phases and elements may have used any of our builds. Put on one zero, their energies agreed within 0.13 meV per atom in nine of ten, but about one magnetic run in fifty ended in another state."}}, "run_times": {"relaxation_and_ground_state": ["The learned potential PET-MAD, first guess at the structure, which DFT may not use (10 atoms): 13 s on 4 vCPUs (AMD EPYC).", "Our DFT code, r²SCAN+rVV10 single point, 2 runs (10 atoms): 9 s (16 k-points) and 15 s (3×3×3 k-mesh, spin-polarised) on 4 vCPUs.", "Our DFT code, r²SCAN+rVV10 relaxation (10 atoms, 3×3×3 k-mesh, 5 steps): 20 s on 4 vCPUs (AMD EPYC).", "Our DFT code, r²SCAN+rVV10 relaxation (10 atoms, 5×5×5 k-mesh, 2 steps): 4 s on 16 vCPUs (AMD EPYC).", "Our DFT code, r²SCAN+rVV10 single point with band energies, 2 runs (10 atoms, 3×3×3 k-mesh): 9 s (bands at 2 k-points) and 10 s (bands at 22 k-points) on 4 vCPUs.", "Our DFT code, r²SCAN+rVV10+SOC single point with band energies, 2 runs (10 atoms, 16 k-points): 8 s (with a search for the band edges over many further k-points) and 11 s (bands at 6 k-points) on 16 vCPUs.", "Together these used 11 vCPU-minutes."]}}